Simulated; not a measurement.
{"formula": "Bi2Te3", "space_group": "Fmm2", "property": "Bader charges", "method": {"name": "r²SCAN+rVV10, with Bader's analysis of the density", "program": "our DFT code", "known_error": "In our tests on over 100 crystals, our DFT code's and VASP's mean charges of an element differed by 0.01 e in the median, and by about 0.3 e at most, in perchlorates, where our DFT code's match a calculation with all the electrons."}, "notes": ["Sites are numbered by element in the order of the structure's list, and are given only where an element's atoms differ by 0.05 e or more.", "A Bader charge is not an oxidation state: in a salt it's usually smaller, and in an alloy it also counts how the atoms share the space.", "Our own script averages the atoms' charges, and gives any maximum of the density on a bond between two like atoms of a non-metal or metalloid to those atoms.", "The values leave out spin–orbit coupling.", "The remaining notes are on the crystal's structure and ground state.", "The ground state's two gaps alone don't show whether spin–orbit coupling has inverted the bands.", "Without spin–orbit coupling, the gap in r²SCAN+rVV10 of a compound of Pb, Bi or Po can be far wider than the real one, as it is in PbTe and Bi₂Te₃.", "With spin–orbit coupling a gap in r²SCAN+rVV10 is usually too narrow, unless the bands are inverted, so it needn't be nearer the real one than the gap without."], "caution": "The crystal's structure or ground state is in some doubt; see the notes after the results.", "structure": {"cell": {"a": 4.393, "b": 21.723, "c": 7.517}, "sites": [["Bi", "8c", 0, 0.0962, 0], ["Te", "4a", 0, 0, 0.3337], ["Te", "8c", 0, 0.1754, 0.6642]], "relaxed_in": "r²SCAN+rVV10", "starting_structure": "a calculated one from the Alexandria database"}, "values": {"mean_charges_e": {"Bi": 0.78, "Te": -0.52}, "charges_of_unlike_sites_e": {"Te1": -0.68, "Te2": -0.44}, "mean_basin_volumes_Å3": {"Bi": 27.1, "Te": 41.7}}, "ground_state": {"method": "r²SCAN+rVV10", "program": "our DFT code", "energy_above_hull_meV_per_atom": 16, "magnetic_order": "none"}, "notes_on_the_results": {"notes": ["The remaining notes are on the crystal's structure and ground state.", "The crystal's relaxation moved far from the starting structure.", "The crystal's relaxation began in space group C2 with 5 atoms in the primitive cell, and ended within 0.03 Å of the higher symmetry of space group Fmm2.", "The crystal lies 16 meV per atom above another structure of this formula, a measured one (COD 9012064) in space group R-3m."]}, "run_times": {"this_property": ["Our DFT code, r²SCAN+rVV10 single point with Bader charges (5 atoms, 243 k-points): 28 s on 4 vCPUs (AMD EPYC)."]}}